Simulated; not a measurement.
{"formula": "K3Cd2SbO6", "space_group": "C2/m", "property": "point defect", "of": {"defect": "Ba on K's site", "site": ["K", "4g", 0, 0.324, 0]}, "method": {"name": "HSE06 supercell at one k-point, with the atoms held where r²SCAN left them after a search in PBEsol, and corrected for its size", "program": "VASP 6.6.1, with our DFT code for the band gap and the permittivities, and pydefect 0.10.1 for the correction"}, "notes": ["Charges from +1 to −1 were calculated, in a supercell of 60 atoms whose images lie 9.8 Å apart. There, at one mean-value k-point, away from Γ, VASP relaxed twelve defect structures with PBEsol, and then, with r²SCAN, the best at each charge that the defect held. A relaxation stops, often at its first step in the second functional, once it is predicted to gain under 4 meV more in the first or 8 meV in the second, and that gain is counted. One that runs out of steps may have up to 50 meV left. The size correction (after Kumagai and Oba) uses a static permittivity of 7.8 to 11.8 by axis. Of two sites it is on the one that is lowest at a charge of +1, by 0.09 eV in PBEsol. Its other charges were started only there, and on another site its levels may differ.", "Only the nearest neighbours are listed, so longer bonds may be left out.", "The remaining notes are on the crystal's structure and ground state.", "The gap of an oxide of Zn, Cd, In or tetravalent Sn in r²SCAN is often half the real one."], "caution": "Some of these results are doubtful; see the notes after them.", "values": {"host_band_gap_eV": 3.33, "stable_charges": [1, 0], "transition_levels": [{"charges": "+1/0", "above_valence_band_eV": 3.28, "below_conduction_band_eV": 0.05, "kind": "shallow donor"}]}, "structure": {"cell": {"a": 5.797, "b": 10.029, "c": 6.353, "beta": 107.64}, "sites": [["K", "2a", 0, 0, 0], ["K", "4g", 0, 0.324, 0], ["Cd", "4h", 0, 0.1659, 0.5], ["Sb", "2d", 0, 0.5, 0.5], ["O", "4i", 0.2735, 0, 0.6895], ["O", "8j", 0.2084, 0.3542, 0.6859]], "relaxed_in": "r²SCAN", "starting_structure": "a calculated one from the Alexandria database"}, "ground_state": {"method": "r²SCAN", "program": "our DFT code", "energy_above_hull_meV_per_atom": 0, "magnetic_order": "none"}, "notes_on_the_results": {"notes": ["VASP then ran HSE06 on two of the defect's structures and on the perfect cell, with the atoms held. Those are the states that were stable in r²SCAN or might become so, and the hybrid hasn't tested any other charge. The valence-band top is the perfect cell's highest level, moved by r²SCAN's step from its k-point to the true top, and the gap of 3.3 eV is HSE06's by our DFT code. These values leave out spin–orbit coupling, which hardly changes the ground state's gap.", "As the Fermi level rises through the gap, the defect's charge goes from +1 to 0. (+1/0) is shallow: no deeper state of its electron was found, and a hydrogen-like model with a calculated band mass of 0.34 free-electron masses binds it by roughly 0.047 eV. No negative state was found to be stable in the gap.", "Counting from the valence-band top, the study from r²SCAN's energies, in the same gap, has (+1/0) shallow, about 0.047 eV from the conduction-band bottom by a hydrogen-like model.", "At a charge of +1, it has 6 O at 2.62 to 2.76 Å, where K had 6 O at 2.64 to 2.83 Å.", "In HSE06 some of the charge is in a band at a charge of 0, so that state is left out.", "At a charge of −1 the extra electrons spread widely from each of the search's usual starting structures that settled in PBEsol, whose conduction band lies too low. So four distorted starting structures were relaxed again at a k-point where that band lies 0.87 eV higher. The lowest structure that kept those electrons localised was relaxed in r²SCAN at the usual k-point, and kept them there too.", "These further numbers aren't settled. A state at a charge of 0 isn't counted, since some of the charge is in a band. If it is counted, then by HSE06's own states, at +1 and 0, (+1/0) lies 0.40 eV inside the conduction band. The energy of so spread an electron depends on the cell. At its one k-point, the perfect crystal's lowest empty level lies 0.68 eV above the conduction-band bottom, and the electron gains up to 0.15 eV by exchange with itself.", "A shallow level's depth isn't the hybrid's own, since the model takes its mass and permittivity from the study in r²SCAN. HSE06 often makes so wide a gap too narrow, by a few tenths of an eV or, in the widest, by over 2 eV, so levels may lie further from one edge or both than is given, and one just inside the true gap may be missed."], "on_the_method": {"known_error": "Twenty donors' levels were 0.13 eV from measured ones on average, but the eight deeper than 0.1 eV were 0.3 off and the worst 1.2."}}, "run_times": {"this_property": ["Our DFT code, r²SCAN single point (12 atoms, 60 k-points): 20 s on 4 vCPUs (Intel Xeon Platinum 8259CL).", "Our DFT code, HSE06 single point with band energies (12 atoms, 63 k-points, bands at 4 k-points): 2.4 min on 16 vCPUs (Intel Xeon).", "Our DFT code, r²SCAN single point with band energies (12 atoms, 5×5×5 k-mesh, bands at 4 k-points): 20 s on 4 vCPUs (Intel Xeon).", "Our DFT code, r²SCAN DFPT Γ-point phonons, permittivity and Born charges with their ground state (12 atoms, 100 k-points, further k-points of its own for the field's response): 39 s on 16 vCPUs (Intel Xeon).", "pydefect, finite-size charge corrections, 13 runs: 2 s each on 4 vCPUs (AMD EPYC), summing to 26 s.", "Its runs, timed or not, include those on the perfect crystal, and the semilocal search for the defect's structures."]}}